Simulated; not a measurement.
{"formula": "Na2Li2MoO4", "space_group": "P-1", "property": "electric field gradients and quadrupole couplings", "method": {"name": "r²SCAN+U (U = 2.7 eV on Mo)", "program": "dft", "known_error": "In our tests on 74 crystals, none a known magnet or with a U, 83 quadrupole couplings lay typically 10% from the measured ones, but small ones can be far off, and in four salts with nearly degenerate d orbitals Fe's Mössbauer splittings were mostly 1.6 to 3 times too large."}, "notes": ["The gradients are for atoms at rest. Vzz is the tensor's principal value of largest size. A coupling is the size of eQVzz/h, for the isotope's tabulated quadrupole moment Q (Stone, IAEA, INDC(NDS)-0833, 2021). A site's number counts its element's sites in the structure's order.", "The gradients are those of the magnetic state, whose order, uneven filling of the orbitals or slight distortion can give a site a gradient or an asymmetry that the structure's symmetry forbids. Where it makes a site's atoms differ, the largest is given. An NQR line leaves out the hyperfine field of that order, which would split it.", "The remaining notes are on the crystal's structure and ground state.", "The crystal's structure is within 0.1 Å of space group C2/m.", "The gap in r²SCAN+U may be too narrow, but a U on Mo or W can also open a gap in a crystal that is really a metal.", "r²SCAN+U can choose the wrong magnetic order, or give one to a crystal that really has none.", "With a U, an order of the d orbitals can distort a crystal far more than it really does."], "caution": "The crystal's structure or ground state is in some doubt; see the notes after the results.", "structure": {"cell": {"a": 3.155, "b": 5.622, "c": 6.254, "alpha": 92.16, "beta": 104.07, "gamma": 105.69}, "sites": [["Na", "2i", 0.3949, 0.5624, 0.2131], ["Li", "2i", 0.2747, 0.9283, 0.6194], ["Mo", "1a", 0, 0, 0], ["O", "2i", 0.0903, 0.8747, 0.3007], ["O", "2i", 0.3073, 0.76, 0.8852]], "relaxed_in": "r²SCAN+U (U = 2.7 eV on Mo)", "starting_structure": "a calculated one from the Alexandria database"}, "values": {"sites": {"Na": {"Vzz_1e21_V_per_m2": 1.91, "asymmetry": 0.27, "Vzz_axis": "at 86° to its shortest bond (to O)", "isotope": "23Na", "quadrupole_coupling_size_MHz": 4.8, "highest_NQR_line_MHz": 2.43}, "Li": {"Vzz_1e21_V_per_m2": 0.121, "asymmetry": 0.77, "isotope": "7Li", "quadrupole_coupling_size_MHz": 0.117, "highest_NQR_line_MHz": 0.064}, "Mo": {"Vzz_1e21_V_per_m2": 8.87, "asymmetry": 0.15, "isotope": "95Mo", "quadrupole_coupling_size_MHz": 4.72, "highest_NQR_line_MHz": 1.41}, "O1": {"Vzz_1e21_V_per_m2": -3.53, "asymmetry": 0.62, "isotope": "17O", "quadrupole_coupling_size_MHz": 2.18, "highest_NQR_line_MHz": 0.615}, "O2": {"Vzz_1e21_V_per_m2": -2.97, "asymmetry": 0.74, "isotope": "17O", "quadrupole_coupling_size_MHz": 1.84, "highest_NQR_line_MHz": 0.507}}}, "ground_state": {"method": "r²SCAN+U", "program": "dft", "energy_above_hull_meV_per_atom": 16, "magnetic_order": "antiferromagnetic"}, "notes_on_the_results": {"notes": ["The remaining notes are on the crystal's structure and ground state.", "The crystal's relaxation began in space group C2/m with 9 atoms in the primitive cell, and didn't keep that symmetry.", "Against the structure on which the magnetic orders were first compared, the lowest one's relaxation strains the crystal by up to 1.2%.", "The electrons with a U may settle in several states, and this is the lowest that a search found in this cell.", "A U works against bonds between atoms of Mo or W, and favours moments in their place. In this crystal, atoms of Mo or W have moments, and their polyhedra share edges or faces. Not all such neighbours really bond. But if these do, their moments, their couplings and the gap may be false, and a form with shorter bonds may be more stable. An oxide may also seem much more stable than it is: of 36 with such moments, the U lowered the energy above the hull in 28, and by over 100 meV per atom in 11."]}, "run_times": {"this_property": ["r²SCAN+U single point with electric field gradients (18 atoms, 216 k-points, spin-polarised): 30 s on 16 vCPUs (Intel Xeon)."]}}